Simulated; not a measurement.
{"material": "amorphous Hf₂Si₂O₅N₂", "defect": "Pt in place of Si", "method": "These results are calculated by density functional theory, in the hybrid HSE06 unless a key names another functional. The film is modelled by 6 periodic cells, with no surface, which were chosen from 12 for a low energy, a wide gap and few dangling bonds. First the learned potential PET-MAD-S 1.6 quenched them from the melt at about 70 K/ps, with springs to keep hot anions from pairing. r²SCAN then aged each by keeping whichever of over 100 local disturbances lowered it, and r²SCAN+rVV10 relaxed it to zero stress. Plain r²SCAN then relaxed its atoms once more. Each site is a random Si atom of a cell. The film only relaxes about the defect, and isn't melted or annealed with it, so an impurity that was there during growth may be bonded otherwise. Our plane-wave PAW DFT code relaxed each charge at fixed volume and spin, first in r²SCAN (500 eV) from distorted starts and from the neighbouring charges' structures, and then in HSE06 (450 eV) from the best of those, at Γ. Spin–orbit coupling and zero-point motion are left out. Charged cells have Kumagai and Oba's correction, and vertical levels that of Gake et al., both in our own code, with the film's dielectric constants from perturbation theory in r²SCAN, at Γ in one to three of its cells.", "known_error": "In our tests, mostly on vacancies, H and main-group guests in oxides and nitrides, a site's thermodynamic level in HSE06 moved by 0.05 eV in VASP at the same structures (root mean square), by 0.2 in a cell four times as large, and by 0.2 with 60% more starts, which moved a mean of six sites by 0.1. Most hardly moved, and a few by 1 eV or more. Those starts moved HSE06's vertical levels by 0.4 eV, and formation energies in both HSE06 and r²SCAN by 0.2, apart from two sites in Si₃N₄. Where we compared them, HSE06's gaps of such cells lay from about 1.5 eV under measured ones (SiO₂ and AlN) to about 1 over (Nb₂O₅), so whether a level near an edge is in a real film's gap isn't settled.", "check_against_measurements": "We found no measured level of an identified defect in an amorphous nitride. In HSE06, eleven vertical levels in amorphous oxides were 0.9 eV from measured absorption, photoemission and detrapping energies (root mean square), which misses our bar of 0.6, though an absorption also has the attraction that these leave out. The error in a change was 1.2 eV, against 2.1 for predicting none. HSE06's thermodynamic levels in two silicate glasses failed against redox potentials in melts: under 80% of pairs were in order, and changes were worse than predicting none. A melt compensates each charge and these cells don't, and the errors follow the defect's charge, by about 1 eV for each unit.", "definitions": "A level is the Fermi level at which two relaxed charges are equal in energy, whatever barrier lies between them. A vertical level keeps the atoms of its first charge, and has no attraction between electron and hole. Each method's edges are its own highest filled and lowest empty levels of the same cell with nothing added. They can be tail states, and they and the film's own traps can lie on the miscoordinated atoms that a fast quench leaves. U is the level at which a charge gains an electron less that at which it loses one. It is given only at sites where every carrier is on or beside the defect, and the spin on the Pt changes in both steps with no bond between anions made or broken, so its mean needn't be the difference of the mean levels. A carrier counts as spread if under about half of it lies in a sphere of 15 atoms' volume. So small a cell can't hold a shallow, hydrogen-like state. A state with no unpaired electron is spin-restricted. Each method has its own state of each charge, which is the lowest that it found, except that one with a spread carrier has to be 0.7 eV lower to count, and one with a carrier trapped elsewhere 0.5 eV. Charges that weren't tried can be lower, as the film itself can trap further carriers. A bond is any contact within 0.45 Å of the covalent radii's sum that no third atom bridges at over 80°. Formation energies have the Fermi level at the method's own valence edge, and exchange atoms with fcc Pt and Si. They leave out what the glass itself gained, where undoing the defect shows a gain. If the Pt held all the change, its formal valence would be the charge plus 4. An atom's spin or share is that in its Voronoi cell.", "charges_tried": ["+1", "0", "−1", "−2", "−3"], "charges_left_out_as_too_large_for_the_cell": ["−4"], "site": "5 of 6", "place_angstrom": [10.17, 1.83, 10.39], "bonds_of_the_Si_that_was_there_in_r2scan": "N at 1.70, O at 1.70, N at 1.71, N at 1.72 Å", "the_host_cells_atoms_by_number_of_bonds_in_r2scan": {"Hf": {"4": 2, "5": 2, "6": 10, "7": 6}, "N": {"3": 11, "4": 8, "5": 1}, "O": {"2": 23, "3": 24, "4": 3}, "Si": {"4": 20}}, "structure_before_relaxing_made_from_the_r2scan_host": {"lattice_angstrom": [[10.618, -0.481, -0.106], [-0.513, 11.614, -0.284], [-0.089, -0.256, 11.61]], "positions_angstrom": {"Hf1": [6.09, 10.87, 4.7], "Hf2": [5.88, 0.7, 11.68], "Hf3": [9.76, 3.67, 6.21], "Hf4": [1.76, 4.45, 9.17], "Hf5": [2.47, 8.96, 8.69], "Hf6": [9.91, 1.91, 2.24], "Hf7": [1.46, 0.13, 4.27], "Hf8": [2.86, 9.08, 4.97], "Hf9": [1.27, 7.53, 0.09], "Hf10": [4.61, 1.4, 3.72], "Hf11": [6.99, 8.47, 8.68], "Hf12": [1.08, 6.0, 3.4], "Hf13": [9.9, 6.25, 8.95], "Hf14": [1.81, 0.58, 9.73], "Hf15": [5.32, -0.4, 8.41], "Hf16": [8.43, -0.03, 9.3], "Hf17": [5.89, 6.72, 4.88], "Hf18": [1.42, 6.44, 6.51], "Hf19": [10.07, 9.62, 10.82], "Hf20": [10.38, 9.17, 7.0], "N21": [6.14, 7.63, 6.65], "N22": [10.36, 0.13, 10.39], "N23": [6.43, 0.44, 9.86], "N24": [4.68, 5.22, 5.79], "N25": [2.71, 1.22, 2.49], "N26": [1.7, 9.86, 3.48], "N27": [3.56, 3.17, 3.98], "N28": [1.33, 4.07, 2.5], "N29": [8.08, 9.82, 10.1], "N30": [0.23, 5.09, 7.69], "N31": [3.77, 3.9, 9.77], "N32": [4.62, 10.05, 6.0], "N33": [8.84, 2.13, 9.4], "N34": [4.44, 7.88, 3.98], "N35": [3.41, 7.6, 6.94], "N36": [6.13, 10.68, 0.53], "N37": [3.26, 1.52, 11.28], "N38": [-0.24, 3.24, 0.46], "N39": [10.15, 5.33, 4.83], "N40": [0.63, 1.97, 3.83], "O41": [10.26, 7.29, 3.1], "O42": [2.8, 5.41, 7.72], "O43": [8.35, 2.83, 2.98], "O44": [2.47, 7.1, 2.05], "O45": [5.02, 6.34, 1.87], "O46": [7.47, 2.22, 0.49], "O47": [5.77, 5.27, 11.04], "O48": [8.82, 7.84, 8.15], "O49": [6.4, 3.51, 9.19], "O50": [4.63, 1.17, 7.47], "O51": [4.69, 9.06, 8.51], "O52": [9.15, 0.14, 1.98], "O53": [9.87, 9.94, 2.9], "O54": [4.3, 8.8, 1.39], "O55": [5.83, 2.0, 2.27], "O56": [2.04, 4.97, 5.07], "O57": [7.78, 6.66, 4.2], "O58": [4.47, 3.91, 0.88], "O59": [8.12, 3.71, 7.21], "O60": [2.02, 1.0, 7.81], "O61": [5.23, 5.86, 8.55], "O62": [1.74, 7.43, 4.76], "O63": [2.45, 8.1, 10.43], "O64": [8.56, 4.93, 9.47], "O65": [5.99, 1.1, 5.02], "O66": [6.79, 4.5, 1.77], "O67": [2.13, 4.4, -0.09], "O68": [7.2, 9.95, 3.24], "O69": [10.13, 1.73, 6.39], "O70": [0.36, 5.96, 1.21], "O71": [8.37, 9.26, 0.91], "O72": [1.72, 9.71, 6.63], "O73": [3.01, 10.9, 9.09], "O74": [3.08, 0.7, 5.34], "O75": [7.27, -1.31, 8.09], "O76": [9.26, 10.97, 7.5], "O77": [0.87, 5.91, 10.16], "O78": [10.39, 10.8, 5.43], "O79": [0.55, 10.12, 9.12], "O80": [3.05, 3.07, 6.58], "O81": [-0.44, 8.03, 10.62], "O82": [4.67, 10.92, 3.02], "O83": [0.99, 2.65, 9.65], "O84": [9.69, 7.99, 5.55], "O85": [0.76, 7.8, 7.92], "O86": [1.76, -0.21, 0.22], "O87": [0.51, 9.14, 1.12], "O88": [6.41, 8.04, 10.59], "O89": [8.33, -0.1, 5.69], "O90": [3.76, 11.34, 0.65], "Si91": [7.13, 2.93, 1.91], "Si92": [9.35, 6.81, 4.5], "Si93": [3.2, 1.47, 6.83], "Si94": [5.55, 5.13, 0.95], "Si95": [4.04, 7.54, 2.38], "Si96": [8.38, 10.25, 2.23], "Si97": [0.35, 9.21, 2.73], "Si98": [4.81, 8.63, 6.88], "Si99": [9.75, 0.18, 6.35], "Si100": [8.0, 3.52, 8.86], "Si101": [7.07, 9.29, 11.37], "Si102": [0.84, 4.42, 0.93], "Si103": [4.27, 6.06, 7.24], "Si104": [4.78, 10.32, 1.49], "Si105": [3.4, 3.22, 11.27], "Si106": [2.08, 2.71, 3.21], "Si107": [3.43, 4.12, 5.36], "Si108": [5.3, 4.61, 9.61], "Si109": [2.92, 0.67, 0.92], "Pt110": [10.17, 1.83, 10.39]}}, "gap_in_hse06_ev": 4.62, "gap_in_r2scan_ev": 3.65, "levels": [{"charges": "+1/0", "above_valence_edge_in_hse06_ev": 2.28, "below_conduction_edge_in_hse06_ev": 2.34, "above_valence_edge_in_r2scan_ev": 1.68, "notes_on_hse06": ["Here the spin changes on the atoms beside the Pt, and hardly on the Pt itself."]}, {"charges": "0/−1", "above_valence_edge_in_hse06_ev": 3.34, "below_conduction_edge_in_hse06_ev": 1.28, "above_valence_edge_in_r2scan_ev": 2.52}, {"charges": "−1/−2", "above_valence_edge_in_hse06_ev": 2.53, "below_conduction_edge_in_hse06_ev": 2.09, "above_valence_edge_in_r2scan_ev": 2.01}, {"charges": "−2/−3", "above_valence_edge_in_hse06_ev": 2.96, "below_conduction_edge_in_hse06_ev": 1.66, "above_valence_edge_in_r2scan_ev": 2.67}, {"charges": "0/−2", "above_valence_edge_in_hse06_ev": 2.94, "below_conduction_edge_in_hse06_ev": 1.68, "above_valence_edge_in_r2scan_ev": 2.26}], "vertical_levels": [{"from_charge": "+1", "to_charge": "0", "above_valence_edge_in_hse06_ev": 3.8, "below_conduction_edge_in_hse06_ev": 0.82}, {"from_charge": "0", "to_charge": "+1", "above_valence_edge_in_hse06_ev": 0.96, "below_conduction_edge_in_hse06_ev": 3.66}, {"from_charge": "−1", "to_charge": "0", "above_valence_edge_in_hse06_ev": 0.93, "below_conduction_edge_in_hse06_ev": 3.69}, {"from_charge": "−1", "to_charge": "−2", "above_valence_edge_in_hse06_ev": 3.44, "below_conduction_edge_in_hse06_ev": 1.18}, {"from_charge": "−2", "to_charge": "−1", "above_valence_edge_in_hse06_ev": 1.63, "below_conduction_edge_in_hse06_ev": 2.99}, {"from_charge": "−2", "to_charge": "−3", "above_valence_edge_in_hse06_ev": 4.64, "below_conduction_edge_in_hse06_ev": -0.02, "notes_on_hse06": ["Here it lies within the conduction band."]}, {"from_charge": "−3", "to_charge": "−2", "above_valence_edge_in_hse06_ev": 1.47, "below_conduction_edge_in_hse06_ev": 3.15}], "u_by_charge_in_hse06_ev": {"−2": 0.42}, "states_in_hse06": [{"charge": "+1", "unpaired_electrons": 1, "carriers": "on or beside the defect", "lowest_of_the_charges_tried_at_fermi_levels": "below 2.28 eV", "formation_energy_in_r2scan_ev": 4.6, "correction_included_in_hse06_ev": 0.25, "bonds_of_the_added_Pt": "N at 1.92, N at 2.00, N at 2.04, O at 2.07, Hf at 2.81 Å", "new_bonds_between_anions": ["N22–N33 at 1.31 Å"], "atoms_with_most_spin": [{"atom": "N22", "spin": 0.51, "from_the_added_atom_angstrom": 1.9, "bonds": "N at 1.31, Pt at 1.92, Hf at 2.32, Hf at 2.84 Å"}, {"atom": "N33", "spin": 0.33, "from_the_added_atom_angstrom": 2.0, "bonds": "N at 1.31, Si at 1.74, Pt at 2.04 Å"}], "unpaired_electrons_tried_in_either_method": [1, 3, 5], "starts": {"HSE06": 3, "r²SCAN": 22}, "largest_force_ev_per_angstrom": 0.026, "relaxed_positions_of_atoms_that_moved_over_0.15_angstrom": {"Hf1": [5.98, 11.01, 4.79], "Hf2": [5.73, 0.73, 11.65], "Hf3": [9.45, 3.85, 6.04], "Hf4": [1.48, 4.3, 9.06], "Hf6": [9.87, 1.78, 2.73], "Hf7": [1.42, 0.02, 5.08], "Hf10": [4.61, 1.43, 3.56], "Hf11": [7.01, 8.05, 8.69], "Hf14": [2.13, 0.59, 9.44], "Hf15": [5.59, -0.47, 8.39], "Hf16": [8.43, 0.0, 9.78], "Hf18": [1.22, 6.47, 6.4], "Hf19": [10.44, 9.4, 10.85], "N22": [9.85, 3.48, 9.46], "N23": [6.48, 0.6, 9.85], "N25": [2.82, 1.43, 2.24], "N26": [1.66, 9.99, 3.69], "N28": [1.26, 3.92, 2.69], "N29": [8.63, 10.26, 10.87], "N30": [-0.06, 5.28, 7.54], "N31": [3.53, 4.12, 9.83], "N33": [8.67, 3.26, 8.95], "N37": [3.55, 1.51, 11.1], "N38": [-0.52, 3.0, 0.99], "N39": [10.15, 5.26, 4.64], "N40": [0.88, 1.68, 4.09], "O42": [2.55, 5.43, 7.66], "O43": [8.2, 2.83, 3.11], "O48": [9.01, 8.13, 8.34], "O49": [6.09, 3.92, 8.83], "O50": [4.79, 1.11, 7.48], "O52": [8.89, 0.11, 2.52], "O53": [9.85, 9.9, 3.16], "O55": [5.78, 2.01, 2.03], "O58": [4.29, 4.05, 0.84], "O59": [7.68, 4.38, 6.67], "O60": [2.13, 0.72, 7.32], "O61": [4.89, 6.17, 8.64], "O63": [2.19, 8.38, 10.47], "O64": [7.92, 5.89, 8.84], "O65": [6.1, 1.26, 4.78], "O66": [6.79, 4.44, 1.6], "O67": [1.82, 3.93, -0.07], "O68": [7.3, 9.9, 3.85], "O69": [9.62, 1.86, 6.09], "O70": [0.42, 5.78, 1.23], "O71": [8.02, 9.15, 1.43], "O72": [1.59, 9.7, 6.52], "O73": [3.2, 10.89, 8.92], "O74": [3.38, 0.67, 5.22], "O75": [7.56, -1.54, 8.7], "O76": [9.19, 11.93, 8.03], "O78": [9.81, 10.79, 5.88], "O79": [0.56, 10.3, 9.02], "O81": [-0.49, 7.87, 10.81], "O83": [1.44, 2.35, 9.25], "O84": [9.84, 7.7, 5.66], "O86": [1.68, 0.14, -0.09], "O87": [0.63, 9.24, 1.19], "O88": [6.86, 8.24, 10.65], "O89": [7.78, -0.04, 6.52], "O90": [3.64, 11.26, 0.56], "Si93": [3.45, 1.43, 6.69], "Si96": [8.32, 10.18, 2.66], "Si97": [0.39, 9.32, 2.82], "Si99": [9.32, 0.41, 6.75], "Si100": [7.52, 4.39, 8.29], "Si101": [7.28, 9.45, 11.64], "Si102": [0.7, 4.13, 1.1], "Si103": [4.01, 6.09, 7.24], "Si106": [2.13, 2.59, 3.28], "Si108": [5.0, 4.85, 9.62], "Si109": [2.94, 0.79, 0.75], "Pt110": [8.92, 2.55, 10.84]}}, {"charge": "0", "unpaired_electrons": 0, "carriers": "on or beside the defect", "lowest_of_the_charges_tried_at_fermi_levels": "above 2.28 eV and below 2.94 eV", "formation_energy_in_r2scan_ev": 6.29, "bonds_of_the_added_Pt": "N at 1.95, N at 2.01, N at 2.10, O at 2.11, Hf at 2.88 Å", "new_bonds_between_anions": ["N22–N33 at 1.42 Å"], "unpaired_electrons_tried_in_either_method": [0, 2, 4], "starts": {"HSE06": 1, "r²SCAN": 20}, "largest_force_ev_per_angstrom": 0.044, "relaxed_positions_of_atoms_that_moved_over_0.15_angstrom": {"Hf1": [5.94, 11.03, 4.78], "Hf2": [5.69, 0.72, 11.59], "Hf3": [9.4, 3.81, 6.21], "Hf4": [1.42, 4.3, 9.08], "Hf6": [9.87, 1.87, 2.7], "Hf7": [1.4, 0.04, 5.09], "Hf10": [4.61, 1.45, 3.51], "Hf11": [7.03, 8.06, 8.71], "Hf13": [9.96, 6.16, 9.1], "Hf14": [2.11, 0.6, 9.42], "Hf15": [5.61, -0.48, 8.36], "Hf16": [8.42, 0.07, 9.81], "Hf18": [1.23, 6.48, 6.44], "Hf19": [10.44, 9.37, 10.81], "Hf20": [10.28, 9.02, 7.06], "N22": [9.83, 3.95, 9.54], "N23": [6.46, 0.63, 9.8], "N25": [2.81, 1.43, 2.22], "N26": [1.64, 9.99, 3.72], "N28": [1.2, 3.9, 2.67], "N29": [8.64, 10.28, 10.85], "N30": [0.02, 5.26, 7.54], "N31": [3.51, 4.09, 9.83], "N33": [8.78, 3.39, 8.76], "N37": [3.52, 1.51, 11.09], "N38": [-0.64, 3.18, 0.97], "N39": [10.12, 5.21, 4.68], "N40": [0.88, 1.68, 4.08], "O42": [2.56, 5.39, 7.65], "O43": [8.14, 2.79, 3.06], "O46": [7.5, 2.1, 0.35], "O47": [5.61, 5.4, 11.02], "O48": [9.02, 8.15, 8.41], "O49": [6.08, 3.93, 8.87], "O50": [4.83, 1.09, 7.41], "O52": [8.98, 0.15, 2.45], "O53": [9.83, 9.89, 3.2], "O55": [5.78, 1.99, 1.94], "O58": [4.26, 4.06, 0.86], "O59": [7.62, 4.5, 6.68], "O60": [2.15, 0.73, 7.29], "O61": [4.86, 6.16, 8.64], "O63": [2.11, 8.55, 10.5], "O64": [7.86, 5.96, 8.88], "O65": [6.09, 1.29, 4.74], "O66": [6.78, 4.42, 1.52], "O67": [1.79, 3.9, -0.06], "O68": [7.29, 10.01, 3.81], "O69": [9.57, 1.82, 6.06], "O70": [0.45, 5.83, 1.25], "O71": [8.02, 9.19, 1.43], "O73": [3.2, 10.92, 8.88], "O74": [3.39, 0.67, 5.17], "O75": [7.55, -1.51, 8.75], "O76": [9.14, 11.94, 8.04], "O77": [1.15, 6.01, 10.19], "O78": [9.8, 10.77, 5.91], "O79": [0.55, 10.34, 8.99], "O80": [3.23, 3.02, 6.57], "O81": [-0.49, 7.83, 10.87], "O83": [1.35, 2.34, 9.23], "O84": [9.82, 7.67, 5.68], "O86": [1.65, 0.14, -0.1], "O87": [0.62, 9.26, 1.22], "O88": [6.86, 8.24, 10.66], "O89": [7.74, -0.06, 6.52], "O90": [3.62, 11.24, 0.54], "Si93": [3.48, 1.42, 6.65], "Si96": [8.34, 10.24, 2.63], "Si97": [0.37, 9.32, 2.85], "Si99": [9.28, 0.38, 6.75], "Si100": [7.5, 4.45, 8.32], "Si101": [7.29, 9.47, 11.62], "Si102": [0.67, 4.19, 1.08], "Si103": [4.0, 6.07, 7.24], "Si108": [4.97, 4.85, 9.62], "Si109": [2.92, 0.78, 0.74], "Pt110": [8.89, 2.75, 10.76]}}, {"charge": "−1", "unpaired_electrons": 1, "carriers": "on or beside the defect", "formation_energy_in_r2scan_ev": 8.8, "correction_included_in_hse06_ev": -0.04, "bonds_of_the_added_Pt": "N at 1.95, N at 1.96, N at 2.04 Å", "atoms_with_most_spin": [{"atom": "N33", "spin": 0.54, "from_the_added_atom_angstrom": 1.9, "bonds": "Si at 1.73, Pt at 1.95, Hf at 2.16 Å"}, {"atom": "Pt110", "spin": 0.34}], "other_minima": [{"uncorrected_energy_over_this_in_hse06_ev": 0.38, "unpaired_electrons": 1}, {"uncorrected_energy_over_this_in_hse06_ev": 0.77, "unpaired_electrons": 3}], "unpaired_electrons_tried_in_either_method": [1, 3], "starts": {"HSE06": 3, "r²SCAN": 29}, "largest_force_ev_per_angstrom": 0.028, "relaxed_positions_of_atoms_that_moved_over_0.15_angstrom": {"Hf6": [9.79, 1.8, 2.53], "N22": [10.37, 0.21, 10.16], "N28": [1.66, 4.18, 2.56], "N31": [3.79, 4.08, 9.87], "N33": [8.55, 2.12, 8.98], "N37": [3.42, 1.56, 11.32], "N38": [-0.16, 3.02, 0.91], "N40": [0.71, 2.06, 3.94], "O45": [5.02, 6.46, 1.75], "O46": [7.3, 2.44, 0.45], "O47": [5.94, 5.21, 11.05], "O49": [6.28, 3.64, 8.92], "O52": [8.96, 0.1, 2.2], "O59": [8.08, 3.86, 6.93], "O60": [2.0, 0.72, 7.68], "O61": [5.2, 6.02, 8.62], "O64": [8.47, 4.94, 9.29], "O66": [6.7, 4.58, 1.91], "O67": [2.01, 4.25, -0.12], "O68": [7.16, 9.73, 3.28], "O83": [1.49, 2.58, 9.31], "O86": [1.7, -0.06, 0.22], "O89": [8.38, -0.16, 5.52], "Si100": [7.85, 3.64, 8.54], "Si102": [0.89, 4.31, 1.08], "Pt110": [9.54, 2.01, 10.65]}}, {"charge": "−2", "unpaired_electrons": 0, "carriers": "on or beside the defect", "lowest_of_the_charges_tried_at_fermi_levels": "above 2.94 eV and below 2.96 eV", "formation_energy_in_r2scan_ev": 10.81, "correction_included_in_hse06_ev": 0.18, "bonds_of_the_added_Pt": "N at 1.98, N at 2.04, N at 2.07 Å", "other_minima": [{"uncorrected_energy_over_this_in_hse06_ev": 0.12, "unpaired_electrons": 0}, {"uncorrected_energy_over_this_in_hse06_ev": 0.37, "unpaired_electrons": 2}, {"uncorrected_energy_over_this_in_hse06_ev": 0.48, "unpaired_electrons": 2}], "unpaired_electrons_tried_in_either_method": [0, 2], "starts": {"HSE06": 5, "r²SCAN": 20}, "largest_force_ev_per_angstrom": 0.03, "relaxed_positions_of_atoms_that_moved_over_0.15_angstrom": {"Hf6": [9.78, 1.79, 2.6], "Hf16": [8.5, 0.08, 9.17], "N22": [10.41, 0.19, 10.16], "N27": [3.69, 3.14, 4.1], "N28": [1.75, 4.21, 2.55], "N31": [3.78, 4.1, 9.88], "N33": [8.62, 2.12, 8.92], "N37": [3.43, 1.56, 11.31], "N38": [-0.14, 3.01, 1.02], "N40": [0.77, 2.06, 3.91], "O43": [8.23, 2.92, 3.06], "O45": [5.01, 6.46, 1.77], "O46": [7.32, 2.48, 0.44], "O49": [6.28, 3.64, 8.98], "O52": [8.93, 0.09, 2.26], "O59": [8.01, 3.91, 6.97], "O60": [2.01, 0.72, 7.66], "O61": [5.19, 6.02, 8.61], "O64": [8.47, 4.94, 9.32], "O66": [6.7, 4.6, 1.91], "O67": [1.99, 4.22, -0.12], "O68": [7.13, 9.66, 3.24], "O69": [10.01, 1.68, 6.22], "O76": [9.23, 10.9, 7.36], "O77": [0.72, 5.87, 10.23], "O83": [1.51, 2.58, 9.28], "O89": [8.41, -0.26, 5.46], "Si100": [7.87, 3.58, 8.6], "Si102": [0.91, 4.3, 1.11], "Si106": [2.22, 2.76, 3.25], "Pt110": [9.54, 1.93, 10.77]}}, {"charge": "−3", "unpaired_electrons": 1, "carriers": "on or beside the defect", "lowest_of_the_charges_tried_at_fermi_levels": "above 2.96 eV", "formation_energy_in_r2scan_ev": 13.48, "correction_included_in_hse06_ev": 0.22, "bonds_of_the_added_Pt": "N at 2.03, N at 2.12, O at 2.35, Hf at 2.82 Å", "atoms_with_most_spin": [{"atom": "Pt110", "spin": 0.71}, {"atom": "O46", "spin": 0.1, "from_the_added_atom_angstrom": 2.3, "bonds": "Si at 1.64, Hf at 2.08, Pt at 2.35 Å"}], "other_minima": [{"uncorrected_energy_over_this_in_hse06_ev": 0.12, "unpaired_electrons": 1}], "unpaired_electrons_tried_in_either_method": [1, 3], "starts": {"HSE06": 2, "r²SCAN": 16}, "largest_force_ev_per_angstrom": 0.015, "relaxed_positions_of_atoms_that_moved_over_0.15_angstrom": {"Hf1": [5.96, 11.07, 4.84], "Hf2": [5.7, 0.78, 11.69], "Hf3": [9.54, 3.9, 6.51], "Hf4": [1.77, 4.5, 9.39], "Hf5": [2.69, 8.48, 9.13], "Hf6": [9.98, 1.88, 2.44], "Hf7": [1.35, -0.12, 4.79], "Hf8": [2.9, 9.06, 4.8], "Hf9": [1.16, 7.31, 0.02], "Hf10": [4.56, 1.48, 3.55], "Hf11": [7.11, 8.18, 8.62], "Hf13": [9.64, 5.51, 9.32], "Hf14": [2.08, 0.67, 9.5], "Hf15": [5.38, -0.54, 8.5], "Hf16": [8.34, 0.07, 9.69], "Hf19": [10.39, 9.32, 10.66], "N22": [10.88, 4.67, 10.66], "N23": [6.34, 0.6, 9.88], "N25": [2.85, 1.5, 2.2], "N28": [1.1, 3.94, 2.56], "N29": [8.54, 10.35, 10.78], "N30": [0.2, 5.46, 7.87], "N31": [3.74, 4.0, 9.9], "N33": [8.7, 3.65, 8.58], "N34": [4.55, 7.77, 3.94], "N37": [3.54, 1.45, 11.13], "N38": [-0.49, 3.13, 0.67], "N40": [0.86, 1.68, 3.92], "O42": [2.68, 5.32, 7.64], "O45": [5.09, 6.34, 1.71], "O46": [7.4, 2.32, 0.33], "O47": [5.92, 5.26, 10.95], "O48": [8.98, 8.52, 8.29], "O49": [6.01, 3.93, 8.58], "O50": [4.78, 1.01, 7.43], "O51": [4.76, 8.89, 8.57], "O52": [9.06, 0.13, 2.34], "O53": [9.83, 9.84, 3.18], "O58": [4.63, 3.87, 0.82], "O59": [7.66, 4.66, 6.45], "O60": [2.18, 0.84, 7.51], "O61": [4.88, 6.17, 8.66], "O63": [1.73, 8.94, 10.77], "O64": [7.65, 6.06, 8.72], "O65": [5.96, 1.3, 4.87], "O67": [2.14, 4.1, 0.15], "O68": [7.25, 10.07, 3.72], "O69": [9.77, 1.99, 6.12], "O70": [0.34, 5.97, 1.48], "O71": [8.01, 9.19, 1.37], "O72": [1.51, 10.01, 6.0], "O73": [3.05, 10.7, 9.03], "O74": [3.26, 0.67, 5.18], "O75": [7.37, -1.38, 8.58], "O76": [9.11, 12.03, 7.96], "O77": [2.41, 6.66, 10.1], "O78": [9.9, 10.92, 5.81], "O79": [0.31, 10.68, 8.99], "O80": [3.29, 2.99, 6.53], "O81": [-0.54, 7.73, 10.54], "O83": [1.44, 2.56, 9.42], "O84": [9.81, 7.81, 5.77], "O85": [1.09, 8.19, 7.95], "O86": [1.57, 0.16, -0.01], "O87": [0.28, 9.05, 1.13], "O88": [6.8, 8.33, 10.6], "O89": [7.91, 0.08, 6.29], "O90": [3.61, 11.24, 0.61], "Si93": [3.43, 1.39, 6.67], "Si96": [8.34, 10.24, 2.57], "Si99": [9.41, 0.51, 6.66], "Si100": [7.38, 4.55, 8.05], "Si101": [7.26, 9.53, 11.59], "Si102": [0.62, 4.41, 0.82], "Si103": [4.1, 6.03, 7.22], "Si108": [5.12, 4.83, 9.58], "Si109": [2.88, 0.73, 0.76], "Pt110": [9.01, 2.7, 10.45]}}]}